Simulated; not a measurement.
{"formula": "ScZr5", "space_group": "P-62m", "property": "Bader charges", "method": {"name": "r²SCAN, with Bader's analysis of an all-electron density by linearised augmented plane waves (LAPW), on the structure that was relaxed by PAW", "program": "The DFT code, after a first analysis in the DFT code", "known_error": "LAPW is used since a first analysis by PAW showed a very flat density between the atoms. There a small change of the density can create, remove or multiply the electrons outside the atoms, and the DFT code warns that even a small error or strain can change an atom's charge by over 1 e. We give no figure for LAPW's own error, and these values are for one functional, one volume and one k-mesh, and for its default basis. A larger basis can still change or remove a faint maximum."}, "notes": ["Sites are numbered by element in the order of the structure's list, and are given only where an element's atoms differ by 0.05 e or more.", "A Bader charge is not an oxidation state: in a salt it's usually smaller, and in an alloy it also counts how the atoms share the space.", "Our own script averages the atoms' charges, and gives any maximum of the density on a bond between two like atoms of a non-metal or metalloid to those atoms.", "Electrons between the atoms, as in an electride, count as an atom's unless the density has a maximum there."], "structure": {"cell": {"a": 5.64, "c": 5.13}, "sites": [["Sc", "1a", 0, 0, 0], ["Zr", "2c", "1/3", "2/3", 0], ["Zr", "3g", 0.3376, 0, 0.5]], "relaxed_in": "r²SCAN", "starting_structure": "a calculated one from the Open Quantum Materials Database"}, "values": {"mean_charges_e": {"Sc": 1.17, "Zr": -0.22}, "charges_of_unlike_sites_e": {"Zr1": -0.29, "Zr2": -0.18}, "mean_basin_volumes_Å3": {"Sc": 13.8, "Zr": 25.5}, "electrons_outside_the_atoms_per_formula_unit": 0.05}, "ground_state": {"method": "r²SCAN", "program": "dft", "energy_above_hull_meV_per_atom": 13, "magnetic_order": "none"}, "notes_on_the_results": {"notes": ["The density has maxima away from the nuclei, whose 0.05 electrons per formula unit belong to no atom.", "Those maxima are faint: on the way to a nearby nucleus the density falls by at most 0.0012%. The charges of a formula unit's atoms add up to the electrons outside the atoms, and so depend on them too.", "A run by PAW on the same build, with a cutoff of 700 eV, has 0.04 electrons per formula unit outside the atoms, and the same charges within 0.01 e."]}, "run_times": {"this_property": ["r²SCAN single point with Bader charges (6 atoms, 810 k-points): 35 s on 4 vCPUs (AMD EPYC).", "r²SCAN all-electron LAPW single point with Bader charges (6 atoms, 810 k-points): 64 s on 4 vCPUs (Intel Xeon).", "r²SCAN single point with Bader charges (6 atoms, 810 k-points, 700 eV cutoff): 43 s on 4 vCPUs (Intel Xeon).", "Together these used 9.5 vCPU-minutes."]}}